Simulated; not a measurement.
{"formula": "SrWO4", "space_group": "P2_1/c", "property": "band gap under pressure", "method": {"name": "r²SCAN, from cells of slightly less and more volume with the shape and atoms relaxed, at 0 K", "program": "dft", "known_error": "In our tests of r²SCAN on nine mostly stiff crystals without moments, the gap's dE/d ln V was on average 1.0 eV from the measured one and its dE/dP 7 meV per GPa, though a soft crystal's error per GPa can be many times that."}, "notes": ["The slopes leave out spin–orbit coupling, which can change them.", "The remaining notes are on the crystal's structure and ground state.", "In a wide-gap oxide of Ti, V, Nb, Ta, Mo or W, the gap in r²SCAN is typically 0 to 15% below the measured edge of absorption, by our tests."], "caution": "Some of these results are doubtful; see the notes after them.", "values": {"gap_slope_with_pressure_meV_per_GPa": 7.9, "gap_slope_with_log_volume_eV": -0.43, "least_direct_gap_slope_with_log_volume_eV": -0.42, "hydrostatic_bulk_modulus_GPa": 54.3}, "measured": ["Measured on SrWO4 (scheelite, I41/a): bulk modulus 63 GPa (powder, ADXRD in diamond-anvil cell).", "Measured on SrWO4 (scheelite, I41/a): pressure slope of the gap 3.7 meV/GPa (direct gap)."], "structure": {"cell": {"a": 7.137, "b": 7.536, "c": 8.735, "beta": 126.71}, "sites": [["Sr", "4e", 0.1723, 0.1514, 0.2725], ["W", "4e", 0.3159, 0.6653, 0.1966], ["O", "4e", 0.1262, 0.6482, 0.6107], ["O", "4e", 0.1839, 0.0032, 0.7477], ["O", "4e", 0.3368, 0.6044, 0.0112], ["O", "4e", 0.3909, 0.2189, 0.1117]], "relaxed_in": "r²SCAN", "starting_structure": "a guess, made by putting other elements into another crystal's structure, and relaxing or resizing it with learned potentials"}, "ground_state": {"method": "r²SCAN", "program": "dft", "energy_above_hull_meV_per_atom": 65, "band_gap_eV": 5.29, "band_gap_with_spin_orbit_eV": 5.27, "magnetic_order": "none"}, "notes_on_the_results": {"notes": ["With 2% less and more volume (steps of 0.02 in ln V), and the shape and atoms relaxed, the pressure changes by +1.15 and −1.02 GPa, which is a bulk modulus of 54.3 GPa. Each 1% of volume changes a by 0.41%, b by 0.31% and c by 0.38%, and the angles too.", "The r²SCAN gap changes by +5 meV when squeezed and by −13 meV when stretched, so dE/d ln V is −0.43 eV and dE/dP is 7.9 meV per GPa. The two sides differ, so that slope is rough.", "The least direct gap changes by +5 meV when squeezed and by −12 meV when stretched, so its dE/d ln V is −0.42 eV and its dE/dP is 7.7 meV per GPa. The two sides differ, so that slope is rough.", "A slope of under 1 eV in the volume is within the method's error, so even its sign is unsure.", "The remaining notes are on the crystal's structure and ground state.", "The crystal lies 65 meV per atom above another structure of this formula, one from the Materials Project in space group I4_1/a."]}, "run_times": {"this_property": ["r²SCAN relaxation in a fixed cell, 7 runs (24 atoms, 120 k-points): from 24 s (2 steps) to 54 s (5 steps) on 16 vCPUs (Intel Xeon), summing to 4.4 min.", "r²SCAN single point with band energies, 3 runs (24 atoms, 30 k-points, bands at 35 k-points): 11 to 16 s each on 16 vCPUs (Intel Xeon), summing to 39 s.", "Together these used 81 vCPU-minutes."]}}